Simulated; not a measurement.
{"material": "amorphous SiO₂/largely crystalline HfO₂ with an oxide layer of 75% Ba and 25% Cs", "family": "dipole layers between amorphous silica and largely crystalline hafnia", "design": {"dopant": "Ba", "codopant": "Cs", "share": 25}, "added_cations_1e14_per_cm2": {"Ba": 5.44, "Cs": 1.81}, "method": "Learned potentials made this structure. NEP89 quenched the two films, and PET-MAD relaxed them, and then, with every mass set to 25 u, melted the middle of the stack at 5000 K, held it at 3200 K for 4.5 ps, cooled it to 1400 K in 9 ps and then to 100 K, and relaxed it. r²SCAN at 500 eV (PAW, Γ point, dipole correction) then relaxed it for up to 12 steps, towards 0.12 eV/Å. Atoms tagged 0 stayed where the potentials put them, and those tagged 2 moved as one body. The undoped stacks' and crystalline oxides' values were calculated beforehand in the DFT code, with the same PAW files. A threshold shift is the vacuum step of a blank, which is the same stack with a layer of HfO₂, less this stack's.", "check_against_measurements": "This method missed its check: for six elements, differences between mean shifts were 0.32 V off, where 0.25 was allowed and predicting no change gives 0.44. That supports a large change's direction, and not its size. The other quantities are unchecked. No measured shift was compared for Ba. No measured shift was compared for Cs.", "limits": "There is no silicon channel, gate metal or fixed charge, and the layer was put at the interface by hand. The potentials have no explicit long-range electrostatics. PET-MAD's energies favour large dipoles more than r²SCAN's do, so it probably exaggerates differences between layers. The slab's free faces can set its gap. The melt's height is fixed by an assumed volume for each oxide, which the added thickness mostly repeats.", "note": "This is one small glass. Its step scatters from glass to glass by 0.6 to 1.2 V, depending on the layer, so only the mean of many is a prediction. A state's shares are as the DFT code divides it among the atoms, and another division would give other shares.", "zero_of_the_shifts": "The blank only adds HfO₂ to HfO₂, which should shift nothing, yet its vacuum step lies 0.26 ± 0.05 V from that of the stack with no layer, for an unknown cause. So the zero of these shifts is unsure by about that much, and those from the blank were mostly more negative than the measured ones.", "threshold_shift_of_all_cells_V": {"mean": -1.542, "standard_error": 0.089, "cells": 127, "mean_from_the_stack_with_no_layer": -1.273}, "r2SCAN": {"vacuum_step_hafnia_less_silica_eV": 0.681, "slab_gap_eV": 2.905, "highest_filled_state_shares": {"O": 0.94, "Si": 0.0, "Hf": 0.04, "Ba": 0.01, "Cs": 0.02}, "lowest_empty_state_shares": {"O": 0.67, "Si": 0.24, "Hf": 0.0, "Ba": 0.08, "Cs": 0.01}, "threshold_shift_V": -2.325, "largest_force_left_eV_per_angstrom": 0.753, "dopants": {"Ba": {"effective_coordination_number": 5.04, "oxygen_bond_angstrom": 2.664, "share_of_its_oxygens_on_Si": 0.46, "share_of_its_oxygens_on_Hf": 0.54}, "Cs": {"effective_coordination_number": 5.72, "oxygen_bond_angstrom": 3.113, "share_of_its_oxygens_on_Si": 0.33, "share_of_its_oxygens_on_Hf": 0.75}}, "Si_O_Si_bridges": 45, "oxygens_on_one_Si": 6, "O_O_bonds": 0}, "structure_from_the_learned_potentials": {"cell_angstrom": [10.5, 10.5, 30.0], "elements": "O Si Si O O Si Si O O Si O O Si O O O O O Si O O O O O O O O O Si O O Si O O O Si Si O O O Si O O O Si O O Si O O Si Si Si O Si O O O O Si O O Si Si Si O Si Si O O O O O O Hf O Hf Hf O O O O Hf Hf O Hf O O O O O O Hf Hf O O Hf Hf O O Hf O O Hf Hf O O O O Hf Hf O O Hf O O Hf O O O O O Hf O O Hf O Hf O Hf O O O O Hf O O O Hf O O O O Hf O O O Ba Ba Ba O Ba Ba O Cs O Ba Cs O", "tags": "011101000001011010001111010101010000000011110111101000111001010111011001112211222121221112221211221122122221111211211122121212111222221211221121111111111111111", "positions_angstrom": [[0.079, 10.281, 7.737], [9.848, 3.488, 10.726], [7.796, 5.587, 10.545], [0.76, 3.648, 9.881], [1.404, 2.57, 7.533], [7.214, 3.166, 9.168], [5.028, 10.358, 7.101], [2.867, 2.865, 5.423], [10.083, 4.404, 7.757], [9.795, 4.608, 6.145], [2.537, 8.238, 8.505], [8.7, 2.777, 9.797], [1.362, 2.436, 5.912], [9.743, 10.137, 12.283], [4.473, 1.24, 11.862], [9.0, 10.304, 5.578], [8.368, 7.014, 10.099], [5.268, 10.115, 8.68], [1.043, 3.939, 8.333], [8.203, 4.44, 5.794], [8.332, 9.4, 9.379], [8.682, 3.882, 16.575], [2.442, 2.612, 12.935], [0.622, 8.971, 10.216], [4.459, 1.349, 6.798], [1.859, 0.418, 11.594], [0.972, 0.906, 5.521], [5.873, 7.732, 9.998], [0.024, 10.211, 6.1], [1.79, 5.049, 12.327], [4.045, 9.175, 6.568], [6.055, 1.98, 11.856], [6.815, 3.069, 7.577], [0.403, 8.743, 5.578], [2.076, 5.134, 7.938], [9.358, 0.05, 8.789], [3.682, 5.298, 8.16], [0.218, 3.483, 5.385], [10.279, 6.094, 5.695], [7.656, 1.917, 5.458], [5.155, 6.36, 10.616], [2.038, 7.73, 12.864], [9.04, 4.832, 11.252], [3.928, 6.668, 11.623], [0.621, 7.326, 6.318], [4.382, 5.334, 9.614], [6.252, 3.083, 12.939], [7.432, 8.333, 10.21], [7.406, 8.818, 11.764], [2.228, 7.192, 6.108], [0.392, 10.298, 11.136], [4.264, 2.882, 6.269], [7.805, 0.562, 6.323], [8.265, 0.832, 7.868], [2.986, 1.116, 12.711], [6.14, 2.438, 10.2], [7.24, 4.787, 9.268], [6.435, 10.212, 6.319], [4.238, 3.925, 7.526], [2.227, 6.552, 11.841], [4.31, 6.599, 7.406], [1.539, 6.625, 10.316], [3.308, 7.849, 7.117], [1.218, 3.692, 13.036], [1.152, 7.78, 9.235], [10.181, 0.766, 10.012], [7.058, 3.302, 6.006], [8.11, 10.056, 12.598], [6.433, 5.735, 11.454], [5.545, 3.432, 5.39], [0.199, 7.421, 7.903], [10.45, 2.982, 12.147], [9.431, 7.224, 20.959], [4.464, 5.55, 18.984], [4.156, 3.768, 23.089], [0.274, 3.771, 24.564], [5.524, 9.109, 20.529], [3.082, 7.128, 19.266], [5.571, 5.523, 22.607], [3.041, 5.518, 22.801], [2.716, 0.267, 24.612], [9.638, 8.612, 18.662], [6.819, 2.017, 24.19], [0.246, 5.654, 20.488], [8.293, 5.518, 22.802], [6.82, 9.016, 24.19], [1.945, 2.339, 19.58], [1.306, 10.474, 20.011], [4.352, 7.206, 20.998], [7.965, 7.266, 24.614], [5.524, 3.771, 24.562], [5.568, 2.021, 22.604], [3.307, 3.739, 19.093], [1.57, 9.016, 24.191], [4.424, 1.96, 18.955], [7.063, 3.774, 20.588], [1.57, 5.517, 24.192], [4.157, 7.268, 23.091], [7.893, 9.723, 14.153], [9.801, 2.329, 18.709], [1.57, 2.017, 24.19], [0.274, 0.271, 24.563], [2.582, 0.408, 17.318], [9.407, 3.768, 23.09], [9.406, 7.27, 23.09], [0.274, 7.272, 24.566], [0.319, 2.022, 22.606], [7.223, 0.816, 12.056], [9.509, 0.283, 21.005], [8.209, 7.191, 18.839], [5.89, 5.432, 20.445], [3.042, 9.017, 22.802], [1.933, 5.195, 19.557], [8.268, 3.703, 18.48], [7.966, 0.267, 24.612], [9.98, 3.797, 20.957], [7.739, 7.957, 15.268], [4.057, 9.014, 19.069], [2.715, 7.265, 24.614], [3.042, 2.02, 22.801], [7.042, 5.45, 18.597], [8.292, 9.018, 22.802], [3.069, 0.407, 19.183], [2.716, 3.767, 24.615], [9.638, 5.631, 18.787], [9.406, 0.269, 23.089], [6.706, 0.117, 20.156], [5.986, 2.003, 20.282], [6.099, 7.189, 14.616], [4.155, 0.269, 23.089], [5.524, 0.272, 24.562], [0.321, 5.522, 22.607], [8.292, 2.019, 22.8], [5.523, 7.271, 24.565], [10.46, 9.038, 20.389], [0.32, 9.021, 22.606], [1.397, 7.556, 20.253], [4.272, 0.27, 21.013], [6.821, 5.517, 24.191], [5.571, 9.021, 22.607], [6.789, 7.465, 20.224], [4.479, 3.812, 20.901], [7.966, 3.767, 24.614], [0.16, 1.878, 20.407], [7.349, 7.937, 17.174], [6.891, 2.342, 18.474], [2.759, 7.04, 17.319], [8.339, 4.355, 14.184], [4.952, 5.747, 16.564], [1.037, 2.192, 16.726], [9.17, 6.731, 15.006], [4.628, 8.669, 13.157], [3.529, 1.184, 9.412], [3.212, 0.185, 13.943], [5.535, 1.032, 16.374], [0.644, 3.899, 14.495], [0.651, 5.662, 16.615], [1.295, 9.039, 15.526], [2.969, 3.887, 17.148]]}, "structure_after_r2SCAN": {"cell_angstrom": [10.5, 10.5, 30.0], "elements": "O Si Si O O Si Si O O Si O O Si O O O O O Si O O O O O O O O O Si O O Si O O O Si Si O O O Si O O O Si O O Si O O Si Si Si O Si O O O O Si O O Si Si Si O Si Si O O O O O O Hf O Hf Hf O O O O Hf Hf O Hf O O O O O O Hf Hf O O Hf Hf O O Hf O O Hf Hf O O O O Hf Hf O O Hf O O Hf O O O O O Hf O O Hf O Hf O Hf O O O O Hf O O O Hf O O O O Hf O O O Ba Ba Ba O Ba Ba O Cs O Ba Cs O", "tags": "011101000001011010001111010101010000000011110111101000111001010111011001112211222121221112221211221122122221111211211122121212111222221211221121111111111111111", "positions_angstrom": [[0.079, 10.281, 7.737], [9.802, 3.454, 10.697], [7.764, 5.602, 10.514], [0.715, 3.629, 9.851], [1.404, 2.57, 7.533], [7.162, 3.172, 9.172], [5.028, 10.358, 7.101], [2.867, 2.865, 5.423], [10.083, 4.404, 7.757], [9.795, 4.608, 6.145], [2.537, 8.238, 8.505], [8.638, 2.752, 9.782], [1.362, 2.436, 5.912], [9.661, 10.196, 12.23], [4.337, 1.426, 11.817], [9.0, 10.304, 5.578], [8.363, 7.006, 10.04], [5.268, 10.115, 8.68], [1.043, 3.939, 8.333], [8.203, 4.44, 5.794], [8.346, 9.372, 9.308], [8.384, 4.397, 16.434], [2.248, 2.423, 13.21], [0.619, 8.972, 10.212], [4.459, 1.349, 6.798], [1.803, 0.426, 11.573], [0.972, 0.906, 5.521], [5.877, 7.73, 9.938], [0.024, 10.211, 6.1], [1.964, 4.783, 12.108], [4.045, 9.175, 6.568], [5.96, 2.021, 11.792], [6.815, 3.069, 7.577], [0.403, 8.743, 5.578], [2.076, 5.134, 7.938], [9.358, 0.05, 8.789], [3.682, 5.298, 8.16], [0.218, 3.483, 5.385], [10.279, 6.094, 5.695], [7.656, 1.917, 5.458], [5.099, 6.462, 10.665], [1.727, 7.344, 12.977], [9.017, 4.825, 11.201], [3.874, 6.768, 11.692], [0.621, 7.326, 6.318], [4.324, 5.427, 9.634], [6.288, 3.142, 12.824], [7.424, 8.326, 10.164], [7.448, 8.81, 11.7], [2.228, 7.192, 6.108], [0.351, 10.312, 11.127], [4.264, 2.882, 6.269], [7.805, 0.562, 6.323], [8.265, 0.832, 7.868], [2.955, 1.045, 12.745], [6.03, 2.468, 10.129], [7.202, 4.787, 9.252], [6.435, 10.212, 6.319], [4.238, 3.925, 7.526], [2.197, 6.387, 11.822], [4.31, 6.599, 7.406], [1.521, 6.588, 10.297], [3.308, 7.849, 7.117], [1.17, 3.628, 12.964], [1.144, 7.77, 9.252], [10.178, 0.779, 9.979], [7.058, 3.302, 6.006], [7.991, 10.127, 12.482], [6.412, 5.785, 11.428], [5.545, 3.432, 5.39], [0.199, 7.421, 7.903], [10.431, 2.884, 12.065], [9.155, 7.801, 20.529], [4.192, 6.005, 18.553], [3.76, 4.321, 22.672], [-0.122, 4.324, 24.147], [5.156, 9.682, 20.115], [2.883, 7.63, 18.698], [5.175, 6.076, 22.19], [2.646, 6.071, 22.384], [2.32, 0.82, 24.195], [9.25, 9.331, 18.342], [6.423, 2.57, 23.773], [-0.024, 6.252, 20.047], [7.897, 6.071, 22.385], [6.424, 9.57, 23.773], [1.484, 2.886, 19.034], [1.051, 11.104, 19.844], [4.001, 7.742, 20.52], [7.569, 7.82, 24.196], [5.129, 4.324, 24.145], [5.172, 2.574, 22.187], [2.919, 4.226, 18.69], [1.175, 9.569, 23.774], [4.024, 2.443, 18.505], [6.679, 4.31, 20.352], [1.174, 6.07, 23.775], [3.761, 7.821, 22.674], [7.744, 9.914, 14.057], [9.281, 2.641, 18.396], [1.174, 2.57, 23.773], [-0.122, 0.824, 24.146], [1.983, 0.781, 16.96], [9.011, 4.321, 22.673], [9.01, 7.823, 22.673], [-0.122, 7.826, 24.149], [-0.076, 2.575, 22.189], [7.118, 0.834, 11.836], [9.147, 0.8, 20.6], [7.975, 7.786, 18.59], [5.553, 6.026, 20.079], [2.647, 9.57, 22.385], [1.651, 5.758, 19.096], [8.046, 4.283, 18.381], [7.57, 0.82, 24.195], [9.584, 4.372, 20.411], [7.545, 8.045, 14.972], [3.744, 9.567, 18.612], [2.319, 7.818, 24.197], [2.646, 2.573, 22.384], [6.822, 6.027, 18.404], [7.896, 9.572, 22.385], [2.696, 0.904, 18.751], [2.32, 4.32, 24.198], [9.4, 6.241, 18.386], [9.01, 0.822, 22.672], [6.283, 0.741, 19.629], [5.53, 2.624, 19.948], [6.186, 6.775, 14.532], [3.759, 0.822, 22.672], [5.128, 0.825, 24.145], [-0.075, 6.076, 22.19], [7.896, 2.572, 22.383], [5.128, 7.824, 24.148], [10.237, 9.609, 20.011], [-0.076, 9.574, 22.189], [1.12, 8.142, 19.581], [3.91, 0.823, 20.59], [6.425, 6.07, 23.774], [5.175, 9.574, 22.19], [6.462, 8.091, 19.887], [4.077, 4.312, 20.473], [7.57, 4.32, 24.197], [-0.198, 2.374, 20.05], [7.16, 8.395, 16.823], [6.357, 3.269, 18.101], [2.725, 7.521, 16.709], [8.179, 4.662, 13.997], [5.198, 5.156, 16.42], [0.523, 2.627, 16.48], [9.172, 7.126, 14.794], [3.732, 8.081, 14.38], [3.466, 1.056, 9.451], [3.215, -0.043, 13.824], [6.357, 0.805, 16.703], [0.455, 4.161, 14.262], [0.567, 6.068, 16.26], [0.458, 9.62, 15.291], [2.656, 4.337, 16.752]]}, "run_times": ["melt and quench of 2 cells with the learned potential PET-MAD, 64 runs (159 atoms): 1,975 to 6,452 s each on 4 vCPUs (AMD EPYC, Intel Xeon).", "r²SCAN relaxation, 127 runs (159 atoms): 155 to 1,009 s each on 16 vCPUs (AMD EPYC, Intel Xeon).", "HSE06 single point, 4 runs (159 atoms): 439 to 896 s each on 16 vCPUs (AMD EPYC, Intel Xeon).", "r²SCAN relaxation (159 atoms): 468 s on 16 vCPUs (AMD EPYC)."]}